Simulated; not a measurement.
{"formula": "Li4GeS4", "space_group": "Pnma", "property": "elastic stiffness", "method": {"name": "r²SCAN, from the stresses under strains of about 1% with the atoms relaxed, at 0 K", "program": "dft", "known_error": "In our tests of r²SCAN on semiconductors and insulators without moments, the bulk modulus was typically 6% from the measured one (167 crystals), and the shear modulus 4%, mostly too high (57)."}, "notes": ["The constants are the independent ones, in Voigt's notation, with x along a and y in the plane of a and b.", "The first three moduli are a polycrystal's, as Hill's means of Reuss's and Voigt's bounds, and they give the sound speeds and the Debye temperature. The hydrostatic bulk modulus is a single crystal's, in the limit of zero pressure. The minimum conductivity is Cahill's estimate of what vibrations alone would carry in the same solid fully disordered, at high temperature, and isn't the crystal's.", "An elastically stable crystal can still have unstable vibrations.", "The remaining notes are on the crystal's structure and ground state.", "The gap in r²SCAN is typically 20 to 30% too narrow, by our tests."], "structure": {"cell": {"a": 14.056, "b": 7.744, "c": 6.172}, "sites": [["Li", "4a", 0, 0, 0], ["Li", "4c", 0.0874, 0.25, 0.3724], ["Li", "8d", 0.1778, 0.5012, 0.8135], ["Ge", "4c", 0.4112, 0.25, 0.851], ["S", "4c", 0.0621, 0.25, 0.7684], ["S", "4c", 0.414, 0.25, 0.2091], ["S", "8d", 0.1563, 0.5141, 0.2186]], "relaxed_in": "r²SCAN", "starting_structure": "a measured one from the Crystallography Open Database"}, "values": {"bulk_modulus_GPa": 34.9, "shear_modulus_GPa": 17.7, "young_modulus_GPa": 45.5, "poisson_ratio": 0.28, "elastically_stable": true, "elastic_constants_GPa": {"C11": 65.4, "C12": 23.4, "C13": 21.0, "C22": 63.0, "C23": 20.4, "C33": 56.8, "C44": 19.3, "C55": 19.2, "C66": 11.9}, "density_g_per_cm3": 2.26, "hydrostatic_bulk_modulus_GPa": 34.7, "bulk_modulus_bounds_GPa": [34.7, 35.0], "shear_modulus_bounds_GPa": [17.4, 18.1], "universal_anisotropy_index": 0.22, "bulk_over_shear_modulus": 1.97, "young_moduli_along_x_y_z_GPa": [53.1, 51.3, 47.0], "linear_compressibilities_along_x_y_z_per_TPa": [8.43, 9.11, 11.2], "longitudinal_sound_speed_km_per_s": 5.09, "transverse_sound_speed_km_per_s": 2.8, "mean_sound_speed_km_per_s": 3.12, "debye_temperature_K": 350, "minimum_lattice_thermal_conductivity_W_per_m_K": 0.85}, "measured": ["Measured: density 2.248 g/cm³ (orthorhombic, X-ray density).", "Measured: density 2.255 g/cm³ (orthorhombic, X-ray density)."], "ground_state": {"method": "r²SCAN", "program": "dft", "energy_above_hull_meV_per_atom": 0, "magnetic_order": "none"}, "run_times": {"this_property": ["r²SCAN relaxation in a fixed cell for the elastic constants, 7 runs (36 atoms, 36 k-points): from 13 s (3 steps) to 28 s (5 steps) on 16 vCPUs (AMD EPYC), summing to 2.5 min."]}}